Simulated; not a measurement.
{"formula": "Y4PtTeSe2", "space_group": "P2/m", "property": "plasma frequency and Fermi velocity", "method": {"name": "r²SCAN+rVV10", "program": "The DFT code and BoltzTraP2 26.3.1", "known_error": "In our tests on 28 metals, its plasma frequencies missed the measured ones by 13% in the median and were mostly too high, most of all in the magnets Fe and FeSn, at 1.7 and 2.6 times the measured."}, "notes": ["BoltzTraP2 interpolated the bands from 2058 irreducible k-points. The sums over the Fermi surface are at 300 K, without spin–orbit coupling. The plasma frequency is Drude's, unscreened. All electrons are taken to have one mean free path λ, which isn't calculated. Correlations that make electrons heavier are left out."], "values": {"plasma_frequency_eV": 2.71, "rms_fermi_velocity_1e5_m_per_s": 3.62, "resistivity_times_mean_free_path_1e-16_ohm_m2": 25.9, "lowest_plasma_frequency_eV": 2.37, "highest_plasma_frequency_eV": 3.06, "resistivity_times_mean_free_path_along_best_axis_1e-16_ohm_m2": 20.7, "resistivity_times_mean_free_path_along_worst_axis_1e-16_ohm_m2": 33.3}, "structure": {"cell": {"a": 7.259, "b": 4.069, "c": 7.291, "beta": 108.88}, "sites": [["Y", "2m", 0.2571, 0, 0.7707], ["Y", "2n", 0.2348, 0.5, 0.2233], ["Pt", "1a", 0, 0, 0], ["Te", "1f", 0, 0.5, 0.5], ["Se", "1e", 0.5, 0.5, 0], ["Se", "1g", 0.5, 0, 0.5]], "relaxed_in": "r²SCAN+rVV10", "starting_structure": "a calculated one from the Alexandria database"}, "ground_state": {"method": "r²SCAN+rVV10", "program": "dft", "energy_above_hull_meV_per_atom": 68, "magnetic_order": "none"}, "notes_on_the_results": {"notes": ["The plasma frequency is 3.06 eV at 6° from [101], 2.66 along b and 2.37 at 6° from [10−1], with a root mean square of 2.71. On their own k-mesh, these sums have 0.55 states per eV and atom at the Fermi level.", "The resistivity times λ is 20.7 × 10⁻¹⁶ Ω m² at 4° from [101], 26.7 along b and 33.3 at 4° from [10−1], with a harmonic mean of 25.9."]}, "run_times": {"this_property": ["r²SCAN+rVV10 single point with band energies, 7 runs (8 atoms, 240 k-points): from 12 s (bands at 113 k-points) to 42 s (bands at 2,058 k-points) on 16 vCPUs (AMD EPYC), summing to 2.2 min.", "BoltzTraP2, band interpolation and Boltzmann transport, 4 runs (8 atoms, 4 bands): from 2 s (280 irreducible k-points) to 16 s (2,058 irreducible k-points) on 4 vCPUs (AMD EPYC), summing to 24 s.", "Together these used 37 vCPU-minutes."]}}